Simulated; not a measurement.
{"formula": "Fr2CuCr4O14·2H2O", "space_group": "P-1", "property": "magnetic ground state among collinear orders", "method": {"name": "r²SCAN+U (U = 1 eV on Cr)", "program": "dft", "known_error": "On oxides and halides with a U in our tests, it told rightly whether a magnet has a net moment or is an antiferromagnet in 158 of 184, missed measured ordered moments by 0.3 μB on average, and gave an order to 10 of 11 that really have none."}, "notes": ["The moments are spins alone, and a site's is that within a sphere whose radius is about 0.4 of its atom's shortest bond.", "A label such as O1 counts that element's sites, in the structure's order.", "The values with spin–orbit coupling rest on a further run, with no atom moved and the spins started along c. All the others leave it out.", "Nearly all the compounds of Fr from which the hull is built are copies of like elements' compounds, so a missing competing phase is likelier than usual."], "caution": "Some of these results are doubtful; see the notes after them.", "structure": {"cell": {"a": 7.616, "b": 7.788, "c": 7.904, "alpha": 93.44, "beta": 117.81, "gamma": 97.68}, "sites": [["Fr", "2i", 0.2744, 0.6726, 0.7524], ["Cu", "1a", 0, 0, 0], ["Cr", "2i", 0.2523, 0.1594, 0.4733], ["Cr", "2i", 0.2943, 0.643, 0.2482], ["O", "2i", 0.094, 0.146, 0.2405], ["O", "2i", 0.1174, 0.5738, 0.2953], ["O", "2i", 0.1542, 0.2373, 0.5963], ["O", "2i", 0.1824, 0.1614, 0.9455], ["O", "2i", 0.2483, 0.8096, 0.1344], ["O", "2i", 0.3009, 0.9735, 0.529], ["O", "2i", 0.3217, 0.4909, 0.1172], ["O", "2i", 0.4776, 0.2994, 0.529], ["H", "2i", 0.2146, 0.2818, 0.0129], ["H", "2i", 0.142, 0.1746, 0.8102]], "relaxed_in": "r²SCAN+U (U = 1 eV on Cr)", "starting_structure": "a guess, made by putting other elements into another crystal's structure, with its cell estimated from like compounds, by learned potentials and a fit to DFT's volumes"}, "values": {"magnetic_order": "ferromagnetic", "kind_of_order_is_decided_in_this_method": false, "net_moment_μB_per_formula_unit": 1.0, "magnetisation_T": 0.029, "site_moments_μB": {"Cu": 0.7, "O1": 0.05}, "with_spin_orbit": {"sizes_of_spin_moments_μB": {"Cu": 0.7}, "net_spin_moment_μB_per_formula_unit": 1.0}, "without_it_on_the_same_k_points": {"sizes_of_spin_moments_μB": {"Cu": 0.7}, "net_spin_moment_μB_per_formula_unit": 1.0}}, "ground_state": {"method": "r²SCAN+U", "program": "dft", "energy_above_hull_meV_per_atom": 0}, "notes_on_the_results": {"notes": ["The crystal's relaxation moved far from the starting structure.", "The magnetic order is undecided, since the lowest states are too close to rank with confidence. One of them has opposed spins and no net moment, and the values are for another. The spins lie 7.6 Å or more apart and hardly couple, so they would be paramagnetic at all but the lowest temperatures.", "This is the lowest state found from nine collinear starts. With the full k-points, and relaxed only where that promised a gain, the best other state, in which the share of Cu–Cu pairs that are opposed is all at 7.62 Å, all at 7.79 Å and none at 7.90 Å, lies within 0.1 meV per Cu of it.", "The crystal has moments on Cu, which has no U, and in our tests on such compounds the gap in r²SCAN+U was typically a third of HSE06's."]}}